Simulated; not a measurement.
{"formula": "C13H9BF2N2O", "space_group": "Cc", "property": "spin–orbit splittings at the band edges", "method": {"name": "r²SCAN with spin–orbit coupling", "program": "dft", "known_error": "In our tests on 11 semiconductors with no atom heavier than tellurium, r²SCAN's split-off energies were typically 5% under the measured ones (in Carrier and Wei, arXiv:cond-mat/0403409), while its gaps are usually too narrow, and its spin splittings have had only one test against measurement (Sakano et al., arXiv:1205.3005)."}, "notes": ["The bands, and so the gap, were made self-consistent with spin–orbit coupling, with no atom moved.", "Coordinates of k are in the reciprocal axes of the conventional cell."], "caution": "The crystal's structure or ground state is in some doubt; see the notes after the results.", "values": {"r²SCAN_gap_without_the_coupling_eV": 1.85, "r²SCAN_gap_with_the_coupling_eV": 1.85, "valence_top_at": "near k = (0, 0.58, 0)", "conduction_bottom_at": "near k = (0, 0.54, 0)", "valence_spin_splitting_meV": 0, "conduction_spin_splitting_meV": 0}, "structure": {"cell": {"a": 16.479, "b": 9.824, "c": 7.192, "beta": 111.57}, "sites": [["C", "4a", 0, 0.0225, 0], ["C", "4a", 0.0378, 0.1027, 0.5855], ["C", "4a", 0.1215, 0.075, 0.7192], ["C", "4a", 0.1331, 0.0658, 0.2162], ["C", "4a", 0.2275, 0.3402, 0.6138], ["C", "4a", 0.2602, 0.4614, 0.6955], ["C", "4a", 0.3253, 0.2501, 0.1425], ["C", "4a", 0.3426, 0.1119, 0.138], ["C", "4a", 0.3536, 0.4492, 0.7667], ["C", "4a", 0.3695, 0.3183, 0.7217], ["C", "4a", 0.3974, 0.3089, 0.2959], ["C", "4a", 0.4174, 0.4455, 0.3563], ["C", "4a", 0.4245, 0.0884, 0.2868], ["H", "4a", 0.0063, 0.2008, 0.5565], ["H", "4a", 0.1676, 0.1471, 0.8132], ["H", "4a", 0.1624, 0.3018, 0.5404], ["H", "4a", 0.1891, 0.1271, 0.3004], ["H", "4a", 0.2223, 0.4523, 0.2078], ["H", "4a", 0.2687, 0.3041, 0.0449], ["H", "4a", 0.3022, 0.0356, 0.0391], ["H", "4a", 0.4283, 0.2637, 0.7369], ["H", "4a", 0.462, -0.0045, 0.3269], ["B", "4a", 0.047, 0.2777, 0.0486], ["O", "4a", 0.2941, 0.2518, 0.6281], ["N", "4a", 0.0609, 0.1239, 0.0856], ["N", "4a", 0.4571, 0.2057, 0.3809], ["F", "4a", 0.0479, 0.3421, 0.224], ["F", "4a", 0.1119, 0.3337, -0.0079]], "relaxed_in": "r²SCAN+rVV10", "starting_structure": "a measured one from the Crystallography Open Database"}, "ground_state": {"method": "r²SCAN+rVV10", "program": "dft", "energy_above_hull_meV_per_atom": 270, "magnetic_order": "none"}, "notes_on_the_results": {"notes": ["Without the coupling, neither edge is a threefold level that lies clear of the other bands, so no split-off energy is given.", "Spins at the valence edge: the band's two branches lie within 1 meV of each other. The edge is a valley away from the k-points at which time reversal makes them meet, so it has no linear coefficient.", "Spins at the conduction edge: the band's two branches lie within 1 meV of each other. The edge is a valley away from the k-points at which time reversal makes them meet, so it has no linear coefficient.", "The remaining notes are on the crystal's structure and ground state.", "Its volume ends 5% smaller than in the measured structure from which it began. The calculation leaves out thermal and zero-point expansion.", "In our tests on crystals of molecules, so narrow a gap in r²SCAN+rVV10 was typically 25 to 40% narrower than HSE06's, which may itself be too narrow."]}, "run_times": {"this_property": ["r²SCAN single point, 2 runs (56 atoms): 7 s (24 k-points) and 19 s (72 k-points) on 16 vCPUs (AMD EPYC).", "r²SCAN single point with band energies, 2 runs (56 atoms, 24 k-points): 13 s (bands at 21 k-points) and 25 s (bands at 71 k-points) on 16 vCPUs (AMD EPYC).", "r²SCAN+SOC single point with band energies (56 atoms, 24 k-points, with a search for the band edges over many further k-points): 81 s on 16 vCPUs (AMD EPYC).", "Together these used 39 vCPU-minutes."]}}